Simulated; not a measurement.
{"material": "amorphous Co₇₈Fe₁₁Zr₁₁", "nominal_atomic_percent": {"Co": 78.0, "Fe": 11.0, "Zr": 11.0}, "how_its_cells_were_made": "The learned potential PET-OMat-S 1.0 cooled 4 melts of about 100 atoms (starting temperature 1700 to 1900 K) at 14 to 42 K/ps, with its pressure corrected to DFT's, to 45% of their starting temperature, and then to 300 K in a few ps. VASP, in r²SCAN at one k-point, with collinear spin from a ferromagnetic start, then relaxed each glass's atoms and volume at 0 K. So fast a quench leaves more disorder than a real glass has, and the composition may really crystallise or unmix.", "cell": "Number 4 of 4. One cell's values scatter about the glass's.", "atoms_in_the_cell": {"Co": 78, "Fe": 11, "Zr": 11}, "structure": {"method": "A learned potential's quench, relaxed in r²SCAN by VASP.", "cubic_cell_side_angstrom": 10.7, "positions_angstrom": {"Co": [[2.86, 3.95, 0.87], [1.22, 1.64, 3.59], [10.15, 1.93, 8.05], [4.82, 6.67, 3.29], [4.46, 5.83, 0.92], [9.49, 8.55, 0.21], [1.27, 0.97, 9.47], [6.68, 5.81, 10.51], [2.07, 3.57, 5.47], [0.65, 7.73, 9.66], [5.8, 6.16, 7.78], [7.61, 9.93, 7.68], [1.45, 8.74, 2.7], [7.84, 1.59, 8.66], [6.22, 1.27, 6.99], [4.34, 1.83, 1.09], [1.17, 9.76, 0.27], [4.75, 6.91, 9.64], [0.21, 1.97, 5.78], [4.21, 9.0, 8.96], [5.25, 2.16, 9.11], [9.2, 7.78, 8.08], [3.08, 2.61, 9.61], [8.88, 0.68, 6.22], [8.08, 1.51, 2.14], [2.25, 4.53, 8.02], [9.21, 3.86, 8.88], [1.98, 9.47, 8.72], [6.57, 5.46, 2.25], [2.55, 6.16, 2.21], [1.02, 10.56, 6.79], [0.23, 5.91, 8.28], [9.16, 5.79, 3.09], [10.43, 2.77, 2.06], [8.42, 10.34, 3.8], [6.87, 10.11, 5.44], [2.73, 10.15, 4.22], [7.7, 9.36, 1.66], [5.87, 10.7, 9.11], [10.58, 3.96, 4.33], [5.34, 9.91, 0.55], [1.7, 1.79, 1.05], [7.9, 10.61, 10.5], [5.89, 7.73, 1.31], [1.69, 2.26, 7.64], [0.38, 5.02, 1.68], [2.12, 5.88, 10.32], [0.68, 8.11, 7.33], [8.26, 3.74, 3.65], [0.82, 6.32, 3.75], [6.0, 3.76, 7.27], [7.2, 7.68, 6.58], [4.04, 4.91, 6.68], [1.78, 6.24, 6.16], [9.45, 1.75, 4.02], [0.16, 4.08, 6.92], [4.88, 8.91, 4.76], [8.24, 6.96, 1.36], [4.64, 0.46, 5.52], [2.52, 1.29, 5.6], [6.25, 2.91, 2.7], [7.03, 1.76, 4.68], [4.46, 7.07, 6.01], [0.34, 7.23, 1.29], [2.88, 7.63, 4.28], [0.06, 10.5, 4.51], [2.88, 10.65, 1.93], [2.95, 8.98, 6.45], [4.16, 8.79, 2.59], [3.94, 2.64, 7.16], [3.54, 0.46, 7.85], [5.48, 3.8, 0.55], [3.49, 2.0, 3.3], [4.84, 2.85, 5.01], [9.41, 1.82, 10.49], [1.9, 3.88, 3.05], [8.08, 5.64, 7.89], [6.62, 1.72, 0.33]], "Fe": [[9.84, 8.23, 3.23], [9.23, 9.06, 5.92], [3.28, 5.32, 4.52], [4.33, 4.63, 9.23], [2.85, 6.97, 8.22], [0.86, 8.41, 5.09], [6.98, 3.84, 9.3], [3.42, 0.25, 10.27], [9.33, 6.18, 10.02], [5.39, 9.25, 7.08], [4.38, 4.2, 2.73]], "Zr": [[10.22, 0.05, 1.74], [0.61, 3.69, 10.07], [9.62, 6.32, 5.7], [3.0, 8.18, 0.43], [8.38, 3.98, 0.96], [5.68, 0.24, 2.95], [8.42, 3.25, 6.34], [9.9, 10.17, 8.85], [6.29, 5.14, 4.97], [7.2, 7.89, 3.86], [7.1, 8.2, 9.55]]}}, "density": {"method": "The volume that VASP's r²SCAN gave after the learned potential's quench.", "known_error": "Against 31 measured amorphous metals it was 3% high on average, and its root-mean-square error in a change was 9%.", "g_per_cm3": 8.42}}